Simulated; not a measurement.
{"material": "amorphous SiO₂/largely crystalline HfO₂ with an oxide layer of 75% Ca and 25% W", "family": "dipole layers between amorphous silica and largely crystalline hafnia", "design": {"dopant": "W", "codopant": "Ca", "share": 75}, "added_cations_1e14_per_cm2": {"Ca": 5.44, "W": 1.81}, "method": "Learned potentials made this structure. NEP89 quenched the two films, and PET-MAD relaxed them, and then, with every mass set to 25 u, melted the middle of the stack at 5000 K, held it at 3200 K for 4.5 ps, cooled it to 1400 K in 9 ps and then to 100 K, and relaxed it. r²SCAN at 500 eV (PAW, Γ point, dipole correction) then relaxed it for up to 12 steps, towards 0.12 eV/Å. Atoms tagged 0 stayed where the potentials put them, and those tagged 2 moved as one body. The undoped stacks' and crystalline oxides' values were calculated beforehand in the DFT code, with the same PAW files. A threshold shift is the vacuum step of a blank, which is the same stack with a layer of HfO₂, less this stack's.", "check_against_measurements": "This method missed its check: for six elements, differences between mean shifts were 0.32 V off, where 0.25 was allowed and predicting no change gives 0.44. That supports a large change's direction, and not its size. The other quantities are unchecked. No measured shift was compared for Ca. No measured shift was compared for W.", "limits": "There is no silicon channel, gate metal or fixed charge, and the layer was put at the interface by hand. The potentials have no explicit long-range electrostatics. PET-MAD's energies favour large dipoles more than r²SCAN's do, so it probably exaggerates differences between layers. The slab's free faces can set its gap. The melt's height is fixed by an assumed volume for each oxide, which the added thickness mostly repeats.", "note": "This is one small glass. Its step scatters from glass to glass by 0.6 to 1.2 V, depending on the layer, so only the mean of many is a prediction. A state's shares are as the DFT code divides it among the atoms, and another division would give other shares.", "zero_of_the_shifts": "The blank only adds HfO₂ to HfO₂, which should shift nothing, yet its vacuum step lies 0.26 ± 0.05 V from that of the stack with no layer, for an unknown cause. So the zero of these shifts is unsure by about that much, and those from the blank were mostly more negative than the measured ones.", "threshold_shift_of_all_cells_V": {"mean": -0.67, "standard_error": 0.084, "cells": 128, "mean_from_the_stack_with_no_layer": -0.406}, "r2SCAN": {"vacuum_step_hafnia_less_silica_eV": 0.825, "slab_gap_eV": 3.229, "highest_filled_state_shares": {"Si": 0.0, "O": 0.94, "Hf": 0.04, "Ca": 0.02, "W": 0.0}, "lowest_empty_state_shares": {"Si": 0.29, "O": 0.67, "Hf": 0.0, "Ca": 0.04, "W": 0.0}, "threshold_shift_V": -2.073, "largest_force_left_eV_per_angstrom": 0.076, "dopants": {"Ca": {"effective_coordination_number": 4.88, "oxygen_bond_angstrom": 2.371, "share_of_its_oxygens_on_Si": 0.27, "share_of_its_oxygens_on_Hf": 0.59}, "W": {"effective_coordination_number": 4.09, "oxygen_bond_angstrom": 1.814, "share_of_its_oxygens_on_Si": 0.0, "share_of_its_oxygens_on_Hf": 0.44}}, "Si_O_Si_bridges": 46, "oxygens_on_one_Si": 4, "O_O_bonds": 0}, "structure_from_the_learned_potentials": {"cell_angstrom": [10.5, 10.5, 29.0], "elements": "Si O O O O O O Si O Si O O Si O Si Si O O O O O O O Si O Si Si Si O Si O O Si O Si O O O Si Si O O O O O O Si Si O O O O O O Si Si O O O O O Si Si O O O O Si O Si O Si Hf O O Hf O O Hf Hf Hf O O Hf O O Hf O O O O O O Hf Hf O O Hf O O O O O O O O Hf O O Hf O O Hf Hf O O Hf O O O O O O Hf O Hf O O O Hf O O O Hf Hf Hf Hf O O O O O Hf Hf O Ca O O O O Ca O O O O Ca Ca O Ca O Ca W W O", "tags": "11101010101011101001100101010110001111101001011000011100110100110100000121111222111222112121221211121112111222122122121122212111121221212121222211111111111111111111", "positions_angstrom": [[7.249, 4.272, 11.812], [2.174, 0.177, 11.132], [0.395, 4.217, 12.189], [4.388, 4.452, 6.033], [2.732, 8.108, 11.58], [7.135, 4.186, 5.966], [2.416, 4.596, 13.92], [8.097, 5.47, 6.341], [6.49, 2.868, 11.96], [2.338, 1.19, 5.777], [6.391, 1.42, 9.766], [5.652, 2.505, 7.41], [5.641, 7.51, 9.588], [7.056, 6.708, 9.702], [9.824, 5.297, 12.811], [0.326, 8.301, 8.402], [8.214, 8.564, 11.529], [5.387, 7.601, 8.01], [7.51, 8.94, 6.944], [6.853, 0.201, 12.068], [4.165, 6.492, 12.924], [2.685, 3.723, 7.745], [7.8, 0.941, 7.534], [2.035, 4.204, 12.462], [9.202, 10.196, 5.388], [6.066, 1.425, 11.359], [0.176, 9.542, 5.72], [3.414, 6.656, 11.5], [9.549, 5.746, 5.64], [3.095, 1.508, 11.079], [9.993, 5.882, 14.244], [5.148, 8.707, 5.749], [6.307, 1.23, 8.182], [0.181, 9.492, 7.334], [1.729, 9.155, 10.888], [6.383, 5.596, 12.115], [9.63, 7.957, 9.435], [4.436, 6.67, 10.245], [7.313, 5.272, 9.047], [5.132, 10.328, 6.005], [4.448, 5.37, 17.939], [1.743, 5.409, 5.805], [5.978, 4.854, 8.247], [2.43, 5.371, 11.297], [0.517, 6.892, 7.612], [3.428, 1.87, 9.526], [5.754, 6.652, 13.204], [0.481, 6.482, 6.038], [0.49, 7.967, 5.252], [2.345, 2.781, 5.32], [3.814, 0.568, 5.46], [5.86, 8.896, 10.4], [1.613, 8.719, 9.313], [8.462, 4.377, 12.852], [2.765, 4.144, 6.175], [6.256, 7.944, 6.68], [7.848, 4.325, 10.26], [6.122, 8.23, 12.956], [8.501, 5.274, 7.917], [4.53, 1.147, 11.713], [6.557, 0.323, 5.342], [7.849, 10.387, 6.273], [6.753, 9.125, 11.758], [0.286, 8.911, 11.565], [1.267, 0.123, 5.148], [0.954, 2.73, 9.314], [5.297, 0.058, 7.631], [2.272, 2.344, 8.49], [1.971, 1.234, 7.361], [5.749, 4.013, 6.856], [7.004, 6.656, 6.061], [9.589, 7.958, 11.078], [9.996, 2.193, 23.417], [4.46, 9.357, 18.06], [9.59, 2.06, 18.185], [0.542, 5.794, 19.742], [9.835, 7.49, 20.01], [3.598, 3.941, 23.844], [2.155, 7.44, 22.322], [4.746, 5.69, 23.41], [3.008, 3.993, 18.355], [9.896, 0.379, 19.968], [3.827, 7.377, 16.303], [9.994, 5.692, 23.426], [5.996, 5.691, 21.825], [6.038, 0.44, 23.791], [0.475, 2.141, 19.757], [5.946, 3.146, 15.508], [8.846, 7.443, 23.852], [1.87, 1.992, 18.254], [8.849, 0.449, 23.852], [1.915, 0.406, 20.239], [8.847, 3.94, 23.847], [4.744, 9.187, 23.416], [0.544, 9.147, 19.733], [0.745, 9.185, 21.84], [2.318, 3.89, 16.508], [8.599, 3.987, 18.288], [9.921, 3.96, 19.82], [0.789, 3.943, 23.79], [7.117, 7.393, 20.149], [4.542, 1.956, 17.868], [7.148, 3.946, 20.164], [3.273, 9.189, 22.028], [1.871, 7.467, 20.203], [9.73, 5.86, 18.122], [3.23, 7.494, 18.128], [8.525, 2.193, 22.028], [0.789, 0.442, 23.79], [7.411, 7.442, 22.319], [7.005, 2.428, 18.129], [3.597, 7.44, 23.843], [9.996, 9.191, 23.427], [5.763, 5.56, 19.566], [8.524, 9.194, 22.041], [3.27, 5.69, 22.027], [8.43, 0.367, 18.435], [0.752, 2.191, 21.835], [4.654, 7.357, 19.625], [7.186, 0.473, 20.078], [0.744, 5.695, 21.838], [3.276, 2.189, 22.034], [6.038, 3.947, 23.791], [5.788, 2.239, 19.766], [3.598, 0.438, 23.847], [5.733, 9.138, 19.708], [1.962, 9.23, 18.252], [0.763, 7.844, 16.023], [1.908, 5.83, 18.225], [7.412, 0.443, 22.324], [1.878, 3.952, 20.116], [8.523, 5.693, 22.037], [6.037, 7.437, 23.786], [8.408, 7.434, 18.503], [7.409, 3.943, 22.318], [3.166, 0.374, 18.626], [4.744, 2.19, 23.423], [4.97, 0.444, 15.66], [5.998, 2.197, 21.84], [7.204, 5.648, 18.07], [0.788, 7.442, 23.8], [5.998, 9.186, 21.833], [2.16, 3.94, 22.318], [2.161, 0.439, 22.32], [9.473, 8.814, 14.089], [4.066, 5.196, 15.455], [8.357, 7.761, 16.352], [7.466, 0.671, 16.474], [9.347, 3.968, 16.42], [4.625, 0.474, 20.02], [0.777, 5.552, 16.088], [9.604, 9.178, 18.125], [4.586, 3.816, 19.864], [2.504, 2.748, 11.915], [10.304, 0.12, 16.009], [8.044, 5.562, 15.471], [0.198, 4.612, 9.788], [9.755, 6.384, 11.537], [0.445, 2.276, 16.325], [6.068, 6.292, 14.711], [5.686, 8.712, 16.119], [5.927, 1.685, 16.484], [9.853, 8.875, 15.765], [7.058, 9.119, 18.215]]}, "structure_after_r2SCAN": {"cell_angstrom": [10.5, 10.5, 29.0], "elements": "Si O O O O O O Si O Si O O Si O Si Si O O O O O O O Si O Si Si Si O Si O O Si O Si O O O Si Si O O O O O O Si Si O O O O O O Si Si O O O O O Si Si O O O O Si O Si O Si Hf O O Hf O O Hf Hf Hf O O Hf O O Hf O O O O O O Hf Hf O O Hf O O O O O O O O Hf O O Hf O O Hf Hf O O Hf O O O O O O Hf O Hf O O O Hf O O O Hf Hf Hf Hf O O O O O Hf Hf O Ca O O O O Ca O O O O Ca Ca O Ca O Ca W W O", "tags": "11101010101011101001100101010110001111101001011000011100110100110100000121111222111222112121221211121112111222122122121122212111121221212121222211111111111111111111", "positions_angstrom": [[7.262, 4.148, 11.755], [2.148, 0.155, 11.106], [0.44, 4.154, 12.148], [4.388, 4.452, 6.033], [2.825, 8.088, 11.524], [7.135, 4.186, 5.966], [2.445, 4.521, 13.933], [8.097, 5.47, 6.341], [6.468, 2.771, 11.932], [2.338, 1.19, 5.777], [6.405, 1.341, 9.767], [5.652, 2.505, 7.41], [5.647, 7.456, 9.592], [7.08, 6.681, 9.69], [9.826, 5.152, 12.834], [0.326, 8.301, 8.402], [8.261, 8.572, 11.49], [5.387, 7.601, 8.01], [7.51, 8.94, 6.944], [6.83, 0.105, 12.102], [4.236, 6.431, 12.888], [2.685, 3.723, 7.745], [7.8, 0.941, 7.534], [2.07, 4.162, 12.466], [9.202, 10.196, 5.388], [6.06, 1.315, 11.362], [0.176, 9.542, 5.72], [3.464, 6.613, 11.489], [9.549, 5.746, 5.64], [3.099, 1.465, 11.057], [9.967, 5.535, 14.326], [5.148, 8.707, 5.749], [6.307, 1.23, 8.182], [0.181, 9.492, 7.334], [1.77, 9.112, 10.875], [6.404, 5.475, 12.03], [9.684, 7.888, 9.473], [4.444, 6.576, 10.195], [7.32, 5.242, 9.046], [5.132, 10.328, 6.005], [4.651, 4.814, 17.891], [1.743, 5.409, 5.805], [5.978, 4.854, 8.247], [2.447, 5.349, 11.311], [0.517, 6.892, 7.612], [3.431, 1.852, 9.508], [5.827, 6.48, 13.196], [0.481, 6.482, 6.038], [0.49, 7.967, 5.252], [2.345, 2.781, 5.32], [3.814, 0.568, 5.46], [5.846, 8.804, 10.464], [1.628, 8.716, 9.289], [8.5, 4.19, 12.754], [2.765, 4.144, 6.175], [6.256, 7.944, 6.68], [7.844, 4.233, 10.2], [6.249, 8.058, 12.998], [8.501, 5.274, 7.917], [4.52, 1.041, 11.675], [6.557, 0.323, 5.342], [7.849, 10.387, 6.273], [6.778, 9.02, 11.803], [0.357, 8.812, 11.582], [1.267, 0.123, 5.148], [0.956, 2.723, 9.306], [5.297, 0.058, 7.631], [2.272, 2.344, 8.49], [1.971, 1.234, 7.361], [5.749, 4.013, 6.856], [7.004, 6.656, 6.061], [9.627, 7.889, 11.132], [10.216, 1.62, 23.389], [4.682, 8.822, 18.054], [9.785, 1.501, 18.167], [0.757, 5.22, 19.719], [10.05, 6.914, 20.002], [3.818, 3.368, 23.815], [2.376, 6.867, 22.294], [4.967, 5.117, 23.382], [3.204, 3.445, 18.302], [10.106, -0.199, 19.923], [4.023, 6.89, 16.31], [10.215, 5.119, 23.397], [6.216, 5.118, 21.797], [6.258, -0.134, 23.763], [0.687, 1.573, 19.736], [6.224, 2.714, 15.507], [9.067, 6.87, 23.824], [2.075, 1.438, 18.214], [9.07, -0.124, 23.824], [2.122, -0.152, 20.207], [9.068, 3.368, 23.819], [4.965, 8.614, 23.387], [0.758, 8.571, 19.713], [0.966, 8.612, 21.812], [2.521, 3.348, 16.441], [8.803, 3.41, 18.282], [10.136, 3.387, 19.802], [1.01, 3.37, 23.762], [7.334, 6.81, 20.121], [4.751, 1.399, 17.824], [7.368, 3.388, 20.125], [3.494, 8.616, 22.0], [2.098, 6.898, 20.158], [9.933, 5.285, 18.11], [3.433, 6.955, 18.143], [8.746, 1.62, 22.0], [1.01, -0.131, 23.762], [7.632, 6.869, 22.29], [7.193, 1.914, 18.078], [3.818, 6.867, 23.814], [10.217, 8.618, 23.399], [5.973, 4.993, 19.537], [8.745, 8.621, 22.013], [3.49, 5.117, 21.998], [8.662, -0.231, 18.39], [0.973, 1.618, 21.806], [4.881, 6.798, 19.595], [7.403, -0.088, 20.024], [0.964, 5.122, 21.81], [3.497, 1.616, 22.005], [6.259, 3.374, 23.762], [6.006, 1.68, 19.74], [3.819, -0.135, 23.818], [5.957, 8.59, 19.693], [2.177, 8.68, 18.23], [0.933, 7.348, 15.933], [2.106, 5.278, 18.172], [7.633, -0.13, 22.296], [2.094, 3.388, 20.072], [8.744, 5.12, 22.009], [6.258, 6.864, 23.758], [8.624, 6.856, 18.5], [7.63, 3.37, 22.29], [3.377, -0.171, 18.615], [4.965, 1.617, 23.394], [5.14, 0.033, 15.545], [6.219, 1.624, 21.812], [7.398, 5.083, 18.016], [1.009, 6.869, 23.772], [6.219, 8.613, 21.805], [2.38, 3.367, 22.289], [2.382, -0.134, 22.291], [9.608, 8.334, 14.024], [4.223, 4.786, 15.493], [8.531, 7.201, 16.324], [7.571, 0.085, 16.48], [9.518, 3.416, 16.383], [4.832, -0.072, 20.005], [0.909, 5.031, 16.061], [9.827, 8.571, 18.102], [4.794, 3.25, 19.814], [2.558, 2.72, 11.897], [10.34, -0.43, 16.047], [8.05, 4.972, 15.544], [0.215, 4.599, 9.834], [9.738, 6.311, 11.605], [0.611, 1.698, 16.31], [6.18, 5.977, 14.646], [5.879, 8.282, 16.147], [6.112, 1.211, 16.441], [9.98, 8.315, 15.713], [7.281, 8.54, 18.204]]}, "run_times": ["melt and quench of 2 cells with the learned potential PET-MAD, 64 runs (164 atoms): 2,000 to 4,723 s each on 4 vCPUs (AMD EPYC, Intel Xeon).", "r²SCAN relaxation, 128 runs (164 atoms): 108 to 701 s each on 16 vCPUs (AMD EPYC, Intel Xeon).", "HSE06 single point, 4 runs (164 atoms): 412 to 460 s each on 16 vCPUs (AMD EPYC)."]}